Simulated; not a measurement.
{"formula": "MnPt3Se8", "space_group": "R-3m", "property": "Bader charges", "method": {"name": "r²SCAN+rVV10, with Bader's analysis of the density", "program": "our DFT code", "known_error": "In our tests on over 100 crystals, our DFT code's and VASP's mean charges of an element differed by 0.01 e in the median, and by about 0.3 e at most, in perchlorates, where our DFT code's match a calculation with all the electrons."}, "notes": ["Sites are numbered by element in the order of the structure's list, and are given only where an element's atoms differ by 0.05 e or more.", "A Bader charge is not an oxidation state: in a salt it's usually smaller, and in an alloy it also counts how the atoms share the space.", "Our own script averages the atoms' charges, and gives any maximum of the density on a bond between two like atoms of a non-metal or metalloid to those atoms.", "The values leave out spin–orbit coupling.", "The remaining notes are on the crystal's structure and ground state.", "r²SCAN+rVV10 can choose the wrong magnetic order, or give one to a crystal that really has none."], "caution": "The crystal's structure or ground state is in some doubt; see the notes after the results.", "values": {"mean_charges_e": {"Mn": 1.15, "Pt": 0.19, "Se": -0.22}, "charges_of_unlike_sites_e": {"Se1": -0.09, "Se2": -0.26}, "mean_basin_volumes_Å3": {"Mn": 10.4, "Pt": 17.4, "Se": 25.9}}, "structure": {"cell": {"a": 7.307, "c": 17.502}, "sites": [["Mn", "3a", 0, 0, 0], ["Pt", "9e", 0.5, 0, 0], ["Se", "6c", 0, 0, 0.2569], ["Se", "18h", 0.1659, 0.8341, 0.0774]], "relaxed_in": "r²SCAN+rVV10", "starting_structure": "a calculated one from the Alexandria database"}, "ground_state": {"method": "r²SCAN+rVV10", "program": "our DFT code", "energy_above_hull_meV_per_atom": 28, "magnetic_order": "antiferromagnetic"}, "notes_on_the_results": {"notes": ["The remaining notes are on the crystal's structure and ground state.", "Calculated moments can open a gap as narrow as this crystal's in one that is really a metal, as r²SCAN's do in TaSe₂, though a real gap may also be wider."]}, "run_times": {"this_property": ["Our DFT code, r²SCAN+rVV10 single point with Bader charges (24 atoms, 216 k-points, spin-polarised): 2.2 min on 16 vCPUs (AMD EPYC)."]}}